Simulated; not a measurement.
{"formula": "CaSn5", "space_group": "Cmmm", "property": "Bader charges", "method": {"name": "r²SCAN, with Bader's analysis of the density", "program": "our DFT code", "known_error": "In our tests on over 100 crystals, our DFT code's and VASP's mean charges of an element differed by 0.01 e in the median, and by about 0.3 e at most, in perchlorates, where our DFT code's match a calculation with all the electrons."}, "notes": ["Sites are numbered by element in the order of the structure's list, and are given only where an element's atoms differ by 0.05 e or more.", "A Bader charge is not an oxidation state: in a salt it's usually smaller, and in an alloy it also counts how the atoms share the space.", "Our own script averages the atoms' charges, and gives any maximum of the density on a bond between two like atoms of a non-metal or metalloid to those atoms.", "Electrons between the atoms, as in an electride, count as an atom's unless the density has a maximum there.", "The values leave out spin–orbit coupling.", "The remaining notes are on the crystal's structure and ground state.", "r²SCAN puts grey tin, the reference for Sn, about 0.1 eV per atom too far below white tin, the metal (against the real difference in Mehl et al., arXiv:2010.07168). So a metal's formation energy can be about 0.1 eV too high for each Sn atom, as our fit to measured intermetallics also finds, with a wide scatter. That changes its energy above the hull only where elemental Sn is a competing phase."], "structure": {"cell": {"a": 4.288, "b": 11.965, "c": 6.517}, "sites": [["Ca", "2a", 0, 0, 0], ["Sn", "2d", 0, 0, 0.5], ["Sn", "8n", 0, 0.3385, 0.2635]], "relaxed_in": "r²SCAN", "starting_structure": "a calculated one from the Alexandria database"}, "values": {"mean_charges_e": {"Ca": 1.35, "Sn": -0.27}, "charges_of_unlike_sites_e": {"Sn1": -0.21, "Sn2": -0.28}, "mean_basin_volumes_Å3": {"Ca": 15.0, "Sn": 30.4}}, "ground_state": {"method": "r²SCAN", "program": "our DFT code", "energy_above_hull_meV_per_atom": 127, "magnetic_order": "none"}, "notes_on_the_results": {"notes": ["The remaining notes are on the crystal's structure and ground state.", "The crystal's relaxation began in space group C2/m with 6 atoms in the primitive cell, and ended within 0.03 Å of the higher symmetry of space group Cmmm."]}, "run_times": {"this_property": ["Our DFT code, r²SCAN single point with Bader charges (6 atoms, 540 k-points): 44 s on 4 vCPUs (Intel Xeon)."]}}